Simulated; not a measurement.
{"property": "core-level binding energies and their shifts (XPS)", "surface": "bare RuAl(110)", "species": "H2O2 (hydrogen peroxide), adsorbed whole. 1 of its O is bonded to 1 Ru of the surface.", "structure_from": "r²SCAN+rVV10 in our DFT code relaxed it, after a search with a learned potential. It's the lowest structure found in which the adsorbate stays whole, but the search also met a lower product of a reaction. In that functional it lies at -0.83 eV from the clean slab and the free adsorbate.", "series": ["Core levels after adsorption of oxidants on bare RuAl(110), changing the oxidant", "Core levels after adsorption of H2O2 on bare silicides and aluminides, changing the compound"], "slab": "The slab was cut from the bulk crystal, with 4 atomic layers. The lowest 2 are held at the bulk's places. Here its cell has 32 Ru, 32 Al, 2 O and 2 H in all, on 1.00 nm², which makes 1.00 of the added species per nm².", "definition": "A binding energy is the energy that takes one electron out of that atom's core shell, with the other electrons relaxed and the nuclei held, as in the main line of an X-ray photoelectron spectrum (XPS). It counts from the Fermi level. For a shift from a gas, the clean face's work function is added. A shift is this line less the other, so that a positive one is a higher binding energy. Its initial-state part is the change in the depth of the shell's Kohn–Sham level without a hole, and its final-state part is the rest, which is negative where the hole is better screened. Satellites, multiplets and vibrations are left out.", "method": "Plane-wave PAW DFT in VASP 6.6.1, in r²SCAN, RPBE and PBEsol, all on that one structure, with a cutoff of 450 eV, real-space projectors, Gaussian smearing of 0.15 eV, a Γ-centred 3×3 mesh, and the Coulomb kernel cut off across the vacuum. The PAW files are Ru, Al_GW, O and H. Each energy is the difference of two self-consistent total energies, with and without the hole (ΔSCF). The hole is spherical and has no spin, and the rest of the core is frozen. The runs have no spin. The electron goes to the Fermi level. Our own classical correction, for a charge and its mirror image with the calculated dipole, takes out the repulsion of the hole's periodic images. Charges are Bader's, from critic2, and count the hole's own. They're only a rough guide to a shift, since a hole makes its atom's basin swell, and the border between two atoms of one element moves easily. So a species' gain of Bader electrons overstates what the hole draws from the slab, most of all where its atom is bonded to the surface. A bond here is a distance within about 0.4 Å of the sum of two covalent radii.", "scale": "The calculation gives only differences, so each functional is made to match one measured line of each element, which no shift depends on: O 1s at 539.9 eV in H2O gas (as given by Ozaki et al., 2016); Ru 3d5/2 at 280 eV from the Fermi level in ruthenium (as given by the X-Ray Data Booklet); Al 2p3/2 at 72.7 eV from the Fermi level in aluminium (as given by Preobrajenski et al., 2021).", "known_errors": "Our lab check was on faces of metals, clean and with atoms or small molecules. r²SCAN missed 19 measured shifts of the substrate's own top atoms by 0.07 eV on average, or 20% of their mean size (RPBE by 0.06 eV and PBEsol by 0.06 eV), and by 0.1 at most, and had the right sign in 15 of the 15 of 0.2 eV or more. It missed 34 binding energies by 0.20 eV on average, or 0.05% (RPBE by 0.26 eV and PBEsol by 0.27 eV), and by 0.7 at most. In a change of those from one species or surface to another it missed by 0.29 eV, or 23% of the changes' mean size. That met our own marks. It had no case like this one, with such a species on this sort of substrate, so these values' errors may be larger. The scale of Ru and Al is set in a metallic crystal, and carries over to other materials less well. On such scales r²SCAN's binding energies of gases were off from measurements by -0.1 to +0.1 eV for Sn, -1.2 to -0.3 eV for Ti, -1.1 to -0.3 eV for Cr, +0.3 to +0.4 eV for Fe and +0.2 to +0.9 eV for Co (at most 0.3%), and no other element was tested. A distance between such a line and another element's has that error too, and shifts between like compounds should be surer. On the molecules by which we chose the PAW files, r²SCAN's shifts differed on average from those of all-electron PySCF, whose whole core relaxes, by 0.03 eV for O (2%; 8 molecules; 0.05 eV in the final-state part alone), 0.34 eV for Ru (5%; 3 molecules; 0.07 eV in the final-state part alone) and 0.15 eV for Al (6%; 6 molecules; 0.09 eV in the final-state part alone). In tests on Al, Cu or Ru, a line moved by 0.02 eV on average and 0.07 at most with the holes twice as far apart, at the same coverage (6 holes, in PBEsol); by 0.01 eV on average and 0.02 at most with a finer k-mesh (6 holes, in PBEsol); by 0.04 eV on average and 0.14 at most with a cutoff of 600 eV and exact projectors (6 holes, in r²SCAN). At the top of a tall species the holes' distance moved one by 0.11 eV. No thicker slab of a metal was tested. No shift of a surface species from a free molecule was checked against measurements, and such a one also has the error of the face's vacuum level. The lines are for this coverage, and include the field of the species in the other cells. In three PBEsol tests outside metals, a quarter of the coverage moved a line by 0.14 to 0.37 eV, or 14 to 27% of the species' change to the vacuum level. A line also depends on its structure: bonds 0.02 Å shorter moved one molecule's Hf 4f by 0.22 eV.", "substrate": {"about": "Its own lines are of a hole in a supercell of 128 atoms of the bulk crystal, at the slab's calculated lattice. The scales' crystals have lattices of their own, so even a pure metal's line can differ a little from the one that sets its scale.", "binding_energy_eV": {"Ru 3d5/2": {"r²SCAN": 278.67, "RPBE": 278.71, "PBEsol": 278.68}, "Al 2p3/2": {"r²SCAN": 71.62, "RPBE": 71.71, "PBEsol": 71.67}}, "clean_face's_work_function_eV": {"r²SCAN": 4.75, "RPBE": 4.58, "PBEsol": 4.8}, "work_function_with_the_species_in_r²SCAN_eV": 4.77}, "lines": [{"line": "O 1s", "atom": "O1", "which_is": "O in H2O2, bonded to H and O, and to Ru of the surface", "atoms_like_it_with_itself": 1, "bond_lengths_ang": {"H": [0.97], "O": [1.48], "surface Ru": [2.22]}, "height_over_the_clean_face's_outermost_heavy_atom_ang": 2.3, "binding_energy_eV": {"r²SCAN": 533.2, "RPBE": 533.08, "PBEsol": 533.18}, "shifts": [{"from": "free H2O2's O bonded to H and O", "eV": {"r²SCAN": -2.93, "RPBE": -3.18, "PBEsol": -2.99}, "initial-state_part_in_r²SCAN_eV": 1.58, "final-state_part_in_r²SCAN_eV": -4.51}], "in_r²SCAN": {"bader_charge_without_and_with_the_hole_e": [-0.7, -0.57], "species'_gain_of_bader_electrons_with_the_hole": 0.78, "correction_for_the_hole's_images_already_included_eV": 0.0}}, {"line": "O 1s", "atom": "O2", "which_is": "O in H2O2, bonded to H and O", "atoms_like_it_with_itself": 1, "bond_lengths_ang": {"H": [0.98], "O": [1.48]}, "height_over_the_clean_face's_outermost_heavy_atom_ang": 3.1, "binding_energy_eV": {"r²SCAN": 531.68, "RPBE": 531.59, "PBEsol": 531.61}, "shifts": [{"from": "free H2O2's O bonded to H and O", "eV": {"r²SCAN": -4.45, "RPBE": -4.68, "PBEsol": -4.56}, "initial-state_part_in_r²SCAN_eV": 0.52, "final-state_part_in_r²SCAN_eV": -4.97}], "in_r²SCAN": {"bader_charge_without_and_with_the_hole_e": [-0.61, -0.54], "species'_gain_of_bader_electrons_with_the_hole": 0.86, "correction_for_the_hole's_images_already_included_eV": -0.01}}, {"line": "Ru 3d5/2", "atom": "Ru3", "which_is": "surface Ru bonded to 6 Al and 4 Ru, and to O of the species", "atoms_like_it_with_itself": 1, "bond_lengths_ang": {"Al": [2.58, 2.58, 2.58, 2.58, 2.63, 2.64], "Ru": [3.0, 3.03, 3.04, 3.05], "species O": [2.22]}, "height_over_the_clean_face's_outermost_heavy_atom_ang": 0.1, "binding_energy_eV": {"r²SCAN": 278.84, "RPBE": 278.86, "PBEsol": 278.86}, "shifts": [{"from": "the substrate's own line", "eV": {"r²SCAN": 0.17, "RPBE": 0.15, "PBEsol": 0.18}, "initial-state_part_in_r²SCAN_eV": 0.32, "final-state_part_in_r²SCAN_eV": -0.15}], "in_r²SCAN": {"bader_charge_without_and_with_the_hole_e": [-1.55, -1.4], "correction_for_the_hole's_images_already_included_eV": 0.0}}], "agreement_of_the_functionals": {"shifts_whose_sign_they_agree_on": 3, "shifts_whose_sign_they_disagree_on": 0, "their_mean_span": "0.17 eV, or 7% of the shifts' mean size"}, "clean_face's_top_atoms'_binding_energies_in_r²SCAN_eV": ["Ru bonded to 6 Al and 4 Ru, 0.0 Å deep: 278.53", "Ru bonded to 8 Al and 6 Ru, 2.1 Å deep: 278.81"], "structure": {"about": "In Å, with z along the outward normal. The atoms with lines are numbered, and the rest of the species and the slab's nearest atoms follow.", "cell_ang": [[11.907, 0.0, 0.0], [-5.954, 8.42, 0.0], [0.0, 0.0, 20.0]], "atoms": ["O1 0.00 0.00 0.00", "O2 -1.27 0.18 0.73", "Ru3 -0.09 0.12 -2.21", "H -1.86 0.34 -0.04", "H 0.50 0.77 0.31", "Al 1.40 2.22 -2.35", "Al -1.60 -1.97 -2.34", "Al 1.40 -1.99 -2.34", "Al -1.60 2.21 -2.34", "Al 1.38 0.12 -4.40", "Al -1.58 0.12 -4.40", "Ru -3.12 0.12 -2.35", "Ru 2.90 0.11 -2.34", "Ru -0.10 2.21 -4.42", "Ru -0.10 -1.98 -4.42"]}, "run_times": ["the ground state of a slab in VASP, in PBEsol and then RPBE and then r²SCAN (68 atoms): 912 s on 16 vCPUs (AMD EPYC).", "a core hole of a slab in VASP, in PBEsol and then RPBE and then r²SCAN, 3 runs (68 atoms): 790 to 1,286 s each on 16 vCPUs (AMD EPYC)."]}